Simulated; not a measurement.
{"formula": "K3Ag2CdCl9", "space_group": "P-3m1", "property": "optical response and colour of a metal", "method": {"name": "r²SCAN+rVV10", "program": "dft", "known_error": "In our tests on 21 metals, its reflectance near 633 nm missed the measured one by 4 percentage points in the median, but by 19 to 28 in copper, TiN and AuAl₂, and in an earlier test by 38 in VN."}, "notes": ["The spectrum is that of independent particles, without local fields or spin–orbit coupling. The free electrons' damping isn't calculated, but taken as 0.1 eV. The transitions between bands are smeared by 0.1 eV, and their lifetimes, which would smooth peaks and dips, are left out.", "A reflectance is a flat surface's at normal incidence, and the colour is that of its mirror reflection in daylight. They and ε are means over polarisations. The film is free-standing and has that mean ε, and the sunlight is AM1.5G. The sphere is far smaller than the wavelength, and a value for a range is a mean over photon energy. The dip is the lowest clear local minimum from 390 to 750 nm, and its place is only rough.", "The lowest plasmon is taken as the first energy at which ε₁ rises through zero with an ε₂ under 2, or under 5 if that zero is sharp. The strongest peak of energy loss can lie far higher."], "caution": "The crystal's structure or ground state is in some doubt; see the notes after the results.", "structure": {"cell": {"a": 7.168, "c": 8.794}, "sites": [["K", "1a", 0, 0, 0], ["K", "2d", "1/3", "2/3", 0.3367], ["Ag", "2d", "1/3", "2/3", 0.8392], ["Cd", "1b", 0, 0, 0.5], ["Cl", "3e", 0.5, 0, 0], ["Cl", "6i", 0.1676, 0.8324, 0.6695]], "relaxed_in": "r²SCAN+rVV10", "starting_structure": "a calculated one from the Alexandria database"}, "values": {"unscreened_plasma_energy_of_free_electrons_eV": 1.73, "least_unscreened_plasma_energy_over_polarisations_eV": 1.47, "polarisation_of_plasmon_and_onset": "across c", "lowest_plasmon_eV": 1.95, "interband_onset_eV": null, "width_of_clear_window_above_plasmon_eV": 3.09, "reflectance_percent": {"450 nm": 1, "550 nm": 1, "633 nm": 18, "650 nm": 29}, "permittivity_at_633_nm": {"ε1": 0.03, "ε2": 0.54}, "dip_in_reflectance": {"wavelength_nm": 440, "reflectance_percent": 1}, "interband_ε2": {"0.5 eV": 21, "0.75 eV": 13, "1 eV": 6.2, "1.25 eV": 2.4, "1.5 eV": 2.4, "2 eV": 0.46, "3 eV": 0.06, "5 eV": 0.98}, "colour_CIELAB": {"L*": 23, "a*": 33, "b*": 17, "C*": 37}, "sunlight_absorbed_by_an_opaque_piece_percent": 66, "daylight_through_a_10_nm_film_percent": 94, "width_of_hyperbolic_range_eV": 0.0, "absorption_of_a_small_sphere_in_water_um2_per_um3": {"400 to 700 nm": 6.5, "700 to 1350 nm": 35}, "mean_interband_ε2_from_800_to_2500_nm": 7.1}, "ground_state": {"method": "r²SCAN+rVV10", "program": "dft", "energy_above_hull_meV_per_atom": 46, "magnetic_order": "none"}, "notes_on_the_results": {"notes": ["The free electrons' plasma energy is 1.73 eV (1.8 across c and 1.5 along c). The plasmon is given for light polarised across c, where the crystal conducts best. With the transitions between bands, the lowest plasmon lies at 1.95 eV, where that polarisation's ε₁ rises through zero and ε₂, with the free electrons' part, is 0.45. By axis, the lowest plasmons are: 1.95 eV across c and 1.96 eV (a zero at 0.56 eV is too damped) along c.", "Up to 8 eV, the mean ε₂ of the transitions between bands has local peaks of 0.72 at 2.4 eV and 1.3 at 5.4 eV. For light polarised across c, the ε₂ of the transitions between bands is already over 1 at 0.3 eV, the lowest energy that is looked at, so no onset is given. But it falls under 1 higher up. Counting only energies below 5 eV, it stays there longest from 1.71 eV, and that stretch ends at 5.03 eV. It stays under 1 from the plasmon up to 5.03 eV, which is a clear window of 3.09 eV.", "Between 0.5 and 5 eV, a small sphere of it in water absorbs with its most prominent peak at 1.29 eV, where its cross-section for each volume is 66 μm² per μm³ and ε is −3.3 + 1.7i for the polarisation that absorbs most. The sphere's plasmon needs ε₁ near −3.5 and a small ε₂.", "From 0.56 eV to 0.80 eV, ε₁ is negative for one polarisation and positive for another. But to count as hyperbolic it has to be larger in size than ε₂ in both, and no such range is 0.05 eV wide. Within that stretch it comes nearest at 0.64 eV, where ε is −16 + 12i across c and 7.6 + 8.7i along c.", "The remaining notes are on the crystal's structure and ground state.", "The ground state's Fermi level lies about 0.5 eV below a gap of about 2.4 eV, with 2 holes between them for every 15 atoms.", "By the formula's charges, there are holes on its Ag or its anions, which r²SCAN+rVV10 may spread too far. So the real crystal may have moments or a gap, as most other salts with such holes do in our calculations."]}, "run_times": {"this_property": ["r²SCAN+rVV10 single point with independent-particle optics (15 atoms, 144 k-points, 183 bands, k·p interpolation between the k-points): 57 s on 16 vCPUs (Intel Xeon)."]}}